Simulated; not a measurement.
{"formula": "NaSr2CmTi4O12", "space_group": "P-42m", "property": "refractive index and optical absorption", "method": {"name": "r²SCAN by independent particles, moved to HSE06's gap, without excitons, local fields, phonons or spin–orbit coupling", "program": "dft", "known_error": "We have no test on magnets, and in our tests on 54 other crystals with direct gaps over 1.2 eV, it missed the refractive index measured below the gap by 3% on average."}, "notes": ["In a magnet one shift for all transitions is crude, and those within an ion's own shell, which colour many such crystals, are missing. If p, d or f levels of Cm form a band edge, spin–orbit coupling mixes them, which can brighten a weak or forbidden transition, though not one that parity forbids, and can shrink the spread between polarisations. r²SCAN misplaces the f levels of Cm, so the transitions from or to them are unreliable.", "Spin–orbit coupling, which is left out, narrows the band gap by an estimated 0.21 eV, and may move the onsets by as much.", "The onsets share the error of HSE06's gap. We have no test on such magnets, and in our tests on four magnetic dioxides of actinides HSE06 missed the measured gap by 0.3 eV on average.", "The remaining notes are on the crystal's structure and ground state.", "One compound that might be among its lowest competing phases, Na₉Sr₂Cm₉Ti₂₀O₆₀ (structure by analogy, space group Pm, with 100 atoms in its primitive cell), went uncalculated, so the energy above the hull may be too low.", "Nearly all the compounds of Cm from which the hull is built are copies of like elements' compounds, so a missing competing phase is likelier than usual.", "The gap in r²SCAN is typically 20 to 30% too narrow, by our tests.", "With spin–orbit coupling a gap in r²SCAN is usually too narrow, so it needn't be nearer the real one than the gap without.", "r²SCAN can choose the wrong magnetic order, or give one to a crystal that really has none."], "caution": "The crystal's structure or ground state is in some doubt; see the notes after the results.", "values": {"refractive_index_at_long_wavelengths": 2.26, "electronic_permittivity": 5.12, "refractive_index_at_589_nm": 2.36, "refractive_index_at_589_nm_by_polarisation": {"across c": 2.35, "along c": 2.37}, "birefringence_at_long_wavelengths": 0.016, "birefringence_at_589_nm": 0.016, "abbe_number": 18, "onset_of_direct_absorption_at_1_per_μm_eV": 3.71, "onset_above_band_gap_eV": 0.31, "onset_of_direct_absorption_at_10_per_μm_eV": 4.06, "direct_absorption_at_589_nm_per_μm": 0, "efficiency_of_an_ideal_solar_cell_0.5_μm_thick_by_direct_absorption_percent": 0.8}, "structure": {"cell": {"a": 5.45, "c": 7.822}, "sites": [["Na", "1a", 0, 0, 0], ["Sr", "1b", 0.5, 0.5, 0.5], ["Sr", "1c", 0, 0, 0.5], ["Cm", "1d", 0.5, 0.5, 0], ["Ti", "4m", 0, 0.5, 0.2463], ["O", "2e", 0.5, 0, 0], ["O", "2f", 0.5, 0, 0.5], ["O", "4n", 0.215, 0.215, 0.2492], ["O", "4n", 0.2964, 0.2964, 0.7598]], "relaxed_in": "r²SCAN", "starting_structure": "a guess, made by putting other elements into another crystal's structure, with its cell estimated from like compounds, by learned potentials and a fit to DFT's volumes"}, "ground_state": {"method": "r²SCAN", "program": "dft", "energy_above_hull_meV_per_atom": 16, "magnetic_order": "ferromagnetic", "kind_of_order_is_decided_in_this_method": false}, "notes_on_the_results": {"notes": ["Every transition is moved up by 1.12 eV, which makes the least direct gap 3.41 eV, as in HSE06. That is also its band gap, to within 0.02 eV.", "The transition across r²SCAN's least direct gap, at M, is forbidden or nearly so: its Kane energy 2|p|²/m is under 0.01 eV. The first transition at that point whose mean Kane energy is 1 eV or more lies 0.80 eV higher.", "Direct absorption that is under 1 per μm, but can still matter in a thick piece, begins at the least direct gap of 3.41 eV.", "Some polarisation reaches 1 per μm at 3.57 eV, and at 3.74 eV all of them do, a spread of 0.17 eV. By axis, it is first reached at 3.74 eV across c and 3.57 eV along c.", "Up to 10 eV, the mean ε₂, smoothed by 0.1 eV, has peaks of 7.9 at 5.8 eV and 4.7 at 9.1 eV.", "The remaining notes are on the crystal's structure and ground state.", "The magnetic order is undecided, since the lowest states are too close to rank with confidence.", "The gap depends on the order: in r²SCAN and on the same k-points, another state, with opposed spins and no net moment, has a gap that is 0.15 eV wider."]}, "run_times": {"this_property": ["HSE06 single point with band energies (20 atoms, 32 k-points, bands at 2 k-points, spin-polarised): 2.1 min on 16 vCPUs (Intel Xeon).", "r²SCAN single point with independent-particle optics, 2 runs (20 atoms, 192 k-points, spin-polarised): 69 s (1 k-point for the optics, 70 empty bands) and 10 min (96 empty bands, k·p interpolation between the k-points) on 16 vCPUs (Intel Xeon).", "Together these used 3.6 vCPU-hours."]}}